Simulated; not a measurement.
{"formula": "Dy5Ni2Sb", "space_group": "I4/mcm", "property": "Mössbauer parameters", "of": {"nucleus": "121Sb"}, "method": {"name": "r²SCAN", "program": "our DFT code", "known_error": "In our tests its isomer shifts missed 16 measured ones by 0.5 mm/s on average, and its quadrupole couplings missed 83 measured ones of various elements, three of them Sb's, by 10% in the median."}, "notes": ["The parameters are for atoms at rest. Velocities are for the γ ray of 37.13 keV. The coupling is eQVzz, for the ground level's tabulated quadrupole moment Q of −543 mb (Stone, IAEA, INDC(NDS)-0833, 2021).", "The isomer shift is against InSb, from the density at the nucleus by a straight line that is fitted to the measured shifts of 16 sites. In our tests that line put InSb itself at +0.47 mm/s, and not at zero. How well it ranks similar crystals hasn't been tested. Any hyperfine field from the 4f moments of Dy is left out.", "Spin–orbit coupling is left out, which can move the gradients at and beside Sb. In our tests it moved some heavy elements' by next to nothing, and Bi's in Bi₂Se₃ by over half.", "The remaining notes are on the crystal's structure and ground state.", "Dy is calculated as trivalent, with its 4f electrons held in the core, so their moment and levels are left out. Its PAW file is pslibrary's, regenerated with an added f projector that was set by agreement with VASP.", "The ground state's values with spin–orbit coupling are our DFT code's without it, plus the changes that VASP finds in r²SCAN, since our DFT code can't add it with our PAW files that hold 4f electrons in the core."], "caution": "Some of these results are doubtful; see the notes after them.", "structure": {"cell": {"a": 7.632, "c": 13.153}, "sites": [["Dy", "4c", 0, 0, 0], ["Dy", "16l", 0.1564, 0.6564, 0.1361], ["Ni", "8h", 0.3695, 0.8695, 0], ["Sb", "4a", 0, 0, 0.25]], "relaxed_in": "r²SCAN", "starting_structure": "a calculated one from the Materials Project"}, "values": {"sites": {"Sb": {"isomer_shift_mm_per_s": 1.79, "quadrupole_coupling_mm_per_s": -0.13, "Vzz_1e21_V_per_m2": 0.3, "asymmetry": 0, "Vzz_axis": "along c (towards a neighbouring Dy)"}}}, "ground_state": {"method": "r²SCAN", "program": "our DFT code", "energy_above_hull_meV_per_atom": 11, "magnetic_order_without_4f_moments": "none"}, "notes_on_the_results": {"notes": ["At Sb, a coarser mesh of k-points changes the quadrupole coupling by 0.02 mm/s.", "By Löwdin's projections, Sb's valence shell holds 1.49 s and 3.89 p electrons, of which the p orbital along the axis of Vzz holds 1.29 electrons, and the two across it 1.30 each on average. These counts move charge from anions to cations, so they compare only between sites with like neighbours, and to about 0.03 electron. In our tests an imbalance of under 0.2 electron followed the gradient poorly. In a few test crystals an s electron was worth about −19 mm/s of shift, and a p electron +1."]}, "run_times": {"this_property": ["Our DFT code, r²SCAN single point with electric field gradients (16 atoms, 600 k-points): 20 s on 16 vCPUs (AMD EPYC).", "Our DFT code, r²SCAN single point with electric field gradients (16 atoms, 245 k-points): 30 s on 4 vCPUs (AMD EPYC).", "Our DFT code, r²SCAN single point (16 atoms, 245 k-points): 43 s on 4 vCPUs (AMD EPYC).", "Together these used 10 vCPU-minutes."]}}